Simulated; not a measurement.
{"material": "amorphous Si₇₃C₂₇ at 2.516 g/cm³", "family": "covalent amorphous films", "design": {"base": "Si", "second": "C", "second_percent": 27, "third": null, "third_percent": 0, "fourth": null, "fourth_percent": 0, "packing": 103}, "nominal_atomic_percent": {"C": 27.0, "Si": 73.0}, "method": "One cell of this glass, which learned potentials quenched from the melt and DFT then relaxed. One cell's values scatter about the glass's. Springs hindered gas molecules from forming while it was hot, and where there is Si they also hinder any O from bonding to C or H. The density is an input. So fast a quench leaves far more dangling bonds than a real film has, and the composition may really crystallise or unmix. VASP then calculated the cells in r²SCAN+rVV10 at one k-point, without spin. A cell counts as relaxed if no force is over 0.15 eV/Å. A learned potential proposes how the ions follow a strain or a field, and directions in which it slides are pinned. That can leave one cell's modulus a fifth too high. The moduli are Voigt's averages, an upper bound. Neighbours are counted within 0.4 Å of the sum of their covalent radii but not across four-membered rings, and their means are over the atoms other than hydrogen. The mean bond length averages each kind of bond's median, and leaves out bonds to hydrogen. The formation energy is from the elements' crystals and molecules, whose runs had their own cutoff and k-meshes, with no correction. The electrons' responses are plain r²SCAN's. The spectrum is of independent electrons on a finer mesh, with the empty bands raised by HSE06's shift. The index is at 633 nm, from ε∞ in a finite field, with that spectrum's dispersion. A defect's absorption can pull a cell's index below √ε∞.", "check_against_measurements": {"summary": "Against measurements on deposited films, at their measured densities, this method's mean error, and its root-mean-square error in a change, were: Young's modulus 15% high and 31% (9 cases, and 4 with no value); index 31% high and 76% (10 cases, and 7 with no value); dielectric constant κ 4% low and 23% (13 cases, and 1 with no value). Over amorphous materials of all sorts, they were 1% high and 2% for 50 bond lengths, and 1% high and 13% for 53 coordination numbers. The index did no better than predicting no change. No formation energy or thermal conductivity was compared.", "properties": {"Young's modulus": {"bar": "missed, with an error in a change of 31%, against a bar of 22% and 143% for predicting no change", "least_change_taken_as_resolved": "37%"}, "dielectric constant κ": {"bar": "missed, with an error in a change of 23%, against a bar of 15% and 40% for predicting no change", "least_change_taken_as_resolved": "27%"}, "mean bond length": {"bar": "missed, with an error in a change of 2.7% among films, against a bar of 2% and 22% for predicting no change", "least_change_taken_as_resolved": "4%"}, "mean coordination number": {"bar": "missed, with an error in a change of 13% (15% among films), against a bar of 10% and 69% for predicting no change", "least_change_taken_as_resolved": "17%"}}, "failed": {"refractive index": "an error in a change of 76%, against a bar of 3.5% and 18% for predicting no change"}}, "atoms_in_the_cell": {"C": 27, "Si": 73}, "density_g_per_cm3": 2.516, "youngs_modulus_gpa": 172.653, "mean_coordination": 3.9, "mean_bond_length_angstrom": 2.123, "formation_energy_ev_per_atom": 0.262, "pressure_gpa": -4.757, "static_dielectric_constant": 17.566, "refractive_index": 3.884, "bulk_modulus_gpa": 96.974, "shear_modulus_gpa": 71.743, "electronic_dielectric_constant": 13.602, "hse06_gap_between_levels_at_gamma_ev": 0.732, "failures": [], "structure_from_the_learned_potential": {"cubic_cell_side_angstrom": 11.615, "positions_angstrom": {"C": [[10.702, 2.858, 5.814], [9.526, 8.741, 7.071], [11.405, 4.768, 3.748], [7.043, 6.71, 6.511], [6.451, 10.018, 7.287], [6.818, 6.994, 11.31], [5.518, 5.681, 8.969], [2.895, 2.33, 2.067], [0.424, 7.08, 8.382], [10.087, 5.742, 6.365], [8.056, 9.501, 9.752], [0.425, 0.387, 2.874], [5.081, 7.707, 1.892], [5.341, 4.614, 1.133], [1.468, 4.95, 6.388], [8.183, 4.278, 11.169], [1.608, 2.224, 5.053], [3.317, 0.051, 4.151], [0.585, 7.103, 1.86], [8.989, 6.49, 9.13], [8.882, 0.279, 7.884], [11.16, 5.861, 11.206], [4.857, 9.01, 9.742], [9.466, 8.459, 0.246], [11.227, 4.132, 8.607], [6.667, 9.99, 0.467], [0.273, 7.613, 5.083]], "Si": [[9.7, 4.982, 0.574], [4.226, 10.841, 2.753], [5.668, 0.807, 9.729], [4.629, 7.445, 8.626], [6.481, 8.805, 10.62], [8.823, 7.345, 3.59], [3.674, 8.887, 1.499], [10.495, 1.478, 2.587], [1.18, 10.955, 1.485], [1.491, 4.071, 8.063], [10.027, 4.007, 7.125], [6.425, 11.242, 5.826], [9.423, 2.164, 4.642], [10.876, 5.825, 9.365], [0.646, 10.581, 8.785], [8.233, 10.081, 7.973], [2.247, 7.574, 9.19], [3.119, 6.254, 10.962], [1.218, 9.146, 4.552], [8.198, 7.307, 1.128], [7.635, 3.385, 7.13], [6.968, 1.609, 1.606], [11.048, 3.727, 2.176], [2.605, 1.868, 7.967], [9.057, 0.88, 0.777], [7.77, 1.566, 8.866], [7.647, 3.898, 4.675], [2.97, 10.328, 5.434], [4.265, 3.715, 2.42], [3.874, 2.38, 9.821], [8.822, 6.9, 7.236], [4.835, 6.987, 3.595], [0.125, 1.287, 6.022], [5.933, 5.26, 7.199], [5.014, 10.479, 8.536], [9.794, 5.44, 4.495], [10.161, 8.733, 5.183], [11.0, 8.677, 8.418], [1.582, 2.025, 10.699], [5.736, 0.069, 0.338], [3.407, 4.888, 5.93], [10.793, 0.658, 8.146], [9.008, 2.566, 10.641], [0.776, 6.365, 3.588], [8.51, 10.175, 11.548], [5.226, 6.375, 0.577], [7.42, 5.757, 10.043], [2.04, 1.294, 3.515], [3.225, 9.28, 10.739], [1.511, 3.287, 1.091], [2.723, 11.07, 7.673], [5.993, 2.502, 3.573], [6.596, 8.851, 1.944], [1.225, 5.707, 0.557], [6.955, 6.321, 4.634], [0.579, 3.773, 5.146], [6.772, 3.703, 0.663], [4.744, 1.051, 4.967], [6.234, 10.157, 3.796], [1.638, 11.227, 10.853], [0.31, 6.437, 6.579], [8.185, 1.042, 6.281], [11.117, 2.535, 9.576], [10.705, 7.233, 0.793], [3.282, 2.572, 5.916], [1.519, 8.741, 2.248], [4.696, 8.798, 4.978], [3.423, 0.687, 1.097], [3.147, 5.46, 3.679], [3.876, 4.676, 9.451], [11.359, 11.009, 4.459], [9.354, 8.197, 9.965], [5.897, 8.23, 6.818]]}}, "structure_relaxed_by_dft": {"cubic_cell_side_angstrom": 11.615, "positions_angstrom": {"C": [[10.592, 2.843, 5.766], [9.505, 8.724, 7.026], [11.393, 4.731, 3.722], [7.015, 6.597, 6.531], [6.439, 9.984, 7.281], [6.919, 7.052, 11.407], [5.779, 5.614, 9.205], [2.857, 2.302, 2.046], [0.423, 7.066, 8.337], [10.035, 5.707, 6.323], [8.087, 9.54, 9.75], [0.395, 0.333, 2.846], [5.099, 7.771, 1.921], [5.267, 4.572, 0.766], [1.412, 4.906, 6.385], [8.298, 4.32, 11.299], [1.539, 2.193, 5.032], [3.26, 0.02, 4.179], [0.604, 7.086, 1.838], [9.035, 6.51, 9.147], [8.851, 0.332, 7.835], [11.275, 5.857, 11.15], [4.882, 9.007, 9.761], [9.527, 8.53, 0.242], [11.082, 4.091, 8.568], [6.664, 10.08, 0.458], [0.256, 7.585, 5.055]], "Si": [[9.847, 5.017, 0.586], [4.212, 10.868, 2.78], [5.644, 0.815, 9.664], [4.688, 7.385, 8.731], [6.521, 8.86, 10.649], [8.795, 7.315, 3.592], [3.676, 8.921, 1.495], [10.479, 1.442, 2.593], [1.194, 10.934, 1.441], [1.334, 4.072, 8.118], [9.904, 3.969, 7.098], [6.377, 11.258, 5.842], [9.326, 2.174, 4.556], [10.891, 5.803, 9.344], [0.627, 10.59, 8.723], [8.233, 10.105, 7.951], [2.26, 7.523, 9.104], [3.155, 6.262, 10.909], [1.222, 9.127, 4.565], [8.216, 7.533, 1.24], [7.583, 3.277, 7.351], [6.9, 1.607, 1.533], [11.058, 3.672, 2.159], [2.531, 1.939, 7.992], [9.026, 0.884, 0.838], [7.788, 1.581, 8.983], [7.622, 4.137, 3.649], [2.948, 10.304, 5.484], [4.196, 3.7, 2.292], [3.892, 2.406, 9.8], [8.815, 6.871, 7.232], [4.811, 7.028, 3.612], [0.057, 1.263, 5.97], [6.009, 5.138, 7.372], [5.022, 10.466, 8.538], [9.789, 5.409, 4.453], [10.138, 8.728, 5.137], [11.003, 8.675, 8.364], [1.585, 2.053, 10.649], [5.675, 0.102, 0.24], [3.342, 4.848, 5.928], [10.76, 0.675, 8.096], [9.022, 2.55, 10.758], [0.762, 6.332, 3.561], [8.537, 10.238, 11.534], [5.273, 6.484, 0.59], [7.548, 5.793, 10.141], [1.998, 1.262, 3.509], [3.229, 9.255, 10.727], [1.485, 3.277, 1.065], [2.751, 11.09, 7.696], [5.915, 2.441, 3.494], [6.595, 8.974, 1.954], [1.295, 5.7, 0.527], [6.908, 6.294, 4.601], [0.519, 3.741, 5.141], [7.028, 3.898, 1.086], [4.672, 1.049, 4.984], [6.185, 10.155, 3.848], [1.598, 11.196, 10.792], [0.266, 6.399, 6.544], [8.039, 1.193, 6.265], [11.07, 2.516, 9.573], [10.71, 7.201, 0.756], [3.203, 2.55, 5.913], [1.537, 8.716, 2.252], [4.68, 8.781, 5.043], [3.438, 0.644, 1.121], [3.141, 5.459, 3.661], [4.634, 4.539, 10.423], [11.334, 10.968, 4.453], [9.383, 8.233, 9.965], [5.898, 8.148, 6.861]]}}, "run_times": ["melt and quenches on learned NEPs in LAMMPS, and an anneal on PET-MAD-S 1.6, 6 runs (100 atoms): 2,576 to 4,542 s each on 4 vCPUs (AMD EPYC, Intel Xeon).", "r²SCAN+rVV10 relaxation in VASP, 6 runs (100 atoms): 361 to 1,275 s each on 16 vCPUs (AMD EPYC, Intel Xeon).", "r²SCAN response to a field in VASP, 4 runs (100 atoms): 928 to 3,853 s each on 16 vCPUs (AMD EPYC, Intel Xeon).", "r²SCAN+rVV10 force constants in VASP, 4 runs (100 atoms): 454 to 667 s each on 16 vCPUs (AMD EPYC, Intel Xeon).", "r²SCAN+rVV10 elastic constants in VASP, 6 runs (100 atoms): 649 to 1,402 s each on 16 vCPUs (AMD EPYC, Intel Xeon).", "HSE06 levels in VASP, 4 runs (100 atoms): 87 to 133 s each on 16 vCPUs (AMD EPYC, Intel Xeon).", "r²SCAN optical spectrum in VASP, 4 runs (100 atoms): 278 to 524 s each on 16 vCPUs (AMD EPYC, Intel Xeon)."]}